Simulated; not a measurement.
{"formula": "LuNi4As2", "space_group": "P4_2/mnm", "property": "plasma frequency and Fermi velocity", "method": {"name": "r²SCAN", "program": "The DFT code and BoltzTraP2 26.3.1", "known_error": "In our tests on 28 metals, its plasma frequencies missed the measured ones by 13% in the median and were mostly too high, most of all in the magnets Fe and FeSn, at 1.7 and 2.6 times the measured."}, "notes": ["BoltzTraP2 interpolated the bands from 1755 irreducible k-points. The sums over the Fermi surface are at 300 K, without spin–orbit coupling. The plasma frequency is Drude's, unscreened. All electrons are taken to have one mean free path λ, which isn't calculated. Correlations that make electrons heavier are left out."], "structure": {"cell": {"a": 7.136, "c": 3.721}, "sites": [["Lu", "2a", 0, 0, 0], ["Ni", "8i", 0.1549, 0.588, 0], ["As", "4f", 0.2821, 0.2821, 0]], "relaxed_in": "r²SCAN", "starting_structure": "a calculated one from the Materials Project"}, "values": {"plasma_frequency_eV": 2.95, "rms_fermi_velocity_1e5_m_per_s": 2.75, "resistivity_times_mean_free_path_1e-16_ohm_m2": 17.4, "lowest_plasma_frequency_eV": 2.47, "highest_plasma_frequency_eV": 3.72, "resistivity_times_mean_free_path_along_best_axis_1e-16_ohm_m2": 11.2, "resistivity_times_mean_free_path_along_worst_axis_1e-16_ohm_m2": 23.8}, "ground_state": {"method": "r²SCAN", "program": "dft", "energy_above_hull_meV_per_atom": 0, "magnetic_order": "none"}, "notes_on_the_results": {"notes": ["The plasma frequency is 2.47 eV in the ab plane and 3.72 along c, with a root mean square of 2.95. On their own k-mesh, these sums have 0.59 states per eV and atom at the Fermi level.", "The resistivity times λ is 23.8 × 10⁻¹⁶ Ω m² in the ab plane and 11.2 along c, with a harmonic mean of 17.4."]}, "run_times": {"this_property": ["r²SCAN single point with band energies (14 atoms, 224 k-points, bands at 54 k-points): 24 s on 4 vCPUs (AMD EPYC).", "r²SCAN single point with band energies, 9 runs (14 atoms, 224 k-points): from 14 s (bands at 120 k-points) to 62 s (bands at 878 k-points) on 16 vCPUs (AMD EPYC), summing to 5.2 min.", "BoltzTraP2, band interpolation and Boltzmann transport, 5 runs (14 atoms, 8 bands): from 4 s (54 irreducible k-points) to 37 s (1,755 irreducible k-points) on 4 vCPUs (AMD EPYC), summing to 58 s.", "Together these used 89 vCPU-minutes."]}}